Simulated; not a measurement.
{"formula": "Cs3GaBi2", "space_group": "Ibam", "property": "electric field gradients and quadrupole couplings", "method": {"name": "r²SCAN+rVV10", "program": "dft", "known_error": "In our tests on 74 crystals, 83 quadrupole couplings of various elements lay typically 10% from the measured ones, and within 25% four times in five, though small ones can be far off."}, "notes": ["The gradients are for atoms at rest. Vzz is the tensor's principal value of largest size. A coupling is the size of eQVzz/h, for the isotope's tabulated quadrupole moment Q (Stone, IAEA, INDC(NDS)-0833, 2021, and for Bi arXiv:2503.19488). A site's number counts its element's sites in the structure's order. The gradients are calculated with harder PAW data than usual, which can change the gradients at elements other than Bi by about a tenth.", "Spin–orbit coupling is left out, which can move the gradients at and beside Bi. In our tests it moved some heavy elements' by next to nothing, and Bi's in Bi₂Se₃ by over half.", "The remaining notes are on the crystal's structure and ground state.", "The ground state's two gaps alone don't show whether spin–orbit coupling has inverted the bands.", "Without spin–orbit coupling, the gap in r²SCAN+rVV10 of a compound of Pb, Bi or Po can be far wider than the real one, as it is in PbTe and Bi₂Te₃.", "With spin–orbit coupling a gap in r²SCAN+rVV10 is usually too narrow, unless the bands are inverted, so it needn't be nearer the real one than the gap without."], "values": {"sites": {"Cs1": {"Vzz_1e21_V_per_m2": -13.5, "asymmetry": 0.19, "isotope": "133Cs", "quadrupole_coupling_size_MHz": 1.12, "highest_NQR_line_MHz": 0.24}, "Cs2": {"Vzz_1e21_V_per_m2": -9.83, "asymmetry": 0.6, "isotope": "133Cs", "quadrupole_coupling_size_MHz": 0.815, "highest_NQR_line_MHz": 0.168}, "Ga": {"Vzz_1e21_V_per_m2": -0.58, "asymmetry": 0.43, "isotope": "69Ga", "quadrupole_coupling_size_MHz": 2.38, "highest_NQR_line_MHz": 1.23}, "Bi": {"Vzz_1e21_V_per_m2": -62.4, "asymmetry": 0.31, "Vzz_axis": "at 89° to its shortest bond (to Ga)", "isotope": "209Bi", "quadrupole_coupling_size_MHz": 637, "highest_NQR_line_MHz": 105}}}, "structure": {"cell": {"a": 9.088, "b": 16.051, "c": 7.591}, "sites": [["Cs", "4a", 0, 0, 0.25], ["Cs", "8j", 0.2151, 0.3321, 0], ["Ga", "4b", 0.5, 0, 0.25], ["Bi", "8j", 0.1703, 0.5907, 0]], "relaxed_in": "r²SCAN+rVV10", "starting_structure": "a calculated one, made by putting other elements into a structure from the Materials Project or the Crystallography Open Database and relaxing it with the learned potential PET-OMat"}, "ground_state": {"method": "r²SCAN+rVV10", "program": "dft", "energy_above_hull_meV_per_atom": 38, "magnetic_order": "none"}, "notes_on_the_results": {"notes": ["By Löwdin's projections, Bi's p orbital along the axis of Vzz holds 1.40 electrons, and the two across it 1.11 each on average. These counts move charge from anions to cations, so they compare only between sites with like neighbours, and to about 0.03 electron. In our tests such counts followed large changes of a gradient, but not always those of about 10%."]}, "run_times": {"this_property": ["r²SCAN+rVV10 single point with electric field gradients (12 atoms, 75 k-points, 800 eV cutoff): 58 s on 16 vCPUs (Intel Xeon).", "r²SCAN+rVV10 single point (12 atoms, 75 k-points): 54 s on 4 vCPUs (Intel Xeon).", "Together these used 19 vCPU-minutes."]}}